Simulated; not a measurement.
{"formula": "Rb2ThF6", "space_group": "P-62m", "property": "point defect", "of": {"defect": "F vacancy", "site": ["F", "3g", 0.6657, 0, 0.5]}, "method": {"name": "HSE06 supercell at one k-point, with the atoms held where r²SCAN left them after a search in PBEsol, and corrected for its size", "program": "VASP 6.6.1, with our DFT code for the band gap and the permittivities, and pydefect 0.10.1 for the correction", "known_error": "Seven anion vacancies' levels were 0.5 eV from measured ones on average."}, "notes": ["The remaining notes are on the crystal's structure and ground state.", "The gap of a halide in r²SCAN is typically 25 to 35% too narrow, by our tests."], "caution": "Some of these results are doubtful; see the notes after them.", "structure": {"cell": {"a": 6.854, "c": 3.837}, "sites": [["Rb", "2c", "1/3", "2/3", 0], ["Th", "1b", 0, 0, 0.5], ["F", "3f", 0.2201, 0, 0], ["F", "3g", 0.6657, 0, 0.5]], "relaxed_in": "r²SCAN", "starting_structure": "a measured one from the Crystallography Open Database"}, "values": {"host_band_gap_eV": 8.72, "stable_charges": [1, 0, -1], "further_charges_may_be_stable": true, "transition_levels": [{"charges": "+1/0", "above_valence_band_eV": 7.27, "below_conduction_band_eV": 1.45}, {"charges": "0/-1", "above_valence_band_eV": 8.61, "below_conduction_band_eV": 0.12}]}, "ground_state": {"method": "r²SCAN", "program": "our DFT code", "energy_above_hull_meV_per_atom": 0, "magnetic_order": "none"}, "notes_on_the_results": {"notes": ["Charges from +1 to −1 were calculated, in a supercell of 54 atoms whose images lie 10.3 Å apart. There, at one mean-value k-point, away from Γ, VASP relaxed seven defect structures with PBEsol, and then, with r²SCAN, the best at each charge that the defect held. A relaxation stops, often at its first step in the second functional, once it is predicted to gain under 4 meV more in the first or 8 meV in the second, and that gain is counted. One that runs out of steps may have up to 50 meV left. The size correction (after Kumagai and Oba) uses a static permittivity of 5.9 to 11.5 by axis. Of two sites it is on the one that is lowest at a charge of +1, by 0.04 eV in PBEsol. Its other charges were started only there, and on another site its levels may differ.", "VASP then ran HSE06 on three of the defect's structures and on the perfect cell, with the atoms held. Those are the states that were stable in r²SCAN or might become so, and the hybrid hasn't tested any other charge. The valence-band top is the perfect cell's highest level, moved by r²SCAN's step from its k-point to the true top, and the gap of 8.7 eV is HSE06's by our DFT code. These values leave out spin–orbit coupling, which narrows the ground state's gap by 0.04 eV.", "As the Fermi level rises through the gap, the defect's charge seems to go from +1 to 0, then −1. (+1/0) lies 7.27 eV above the valence-band top and 1.45 eV below the conduction-band bottom. (0/−1) lies 8.61 eV above the valence-band top and 0.12 eV below the conduction-band bottom.", "Counting from the valence-band top, the study from r²SCAN's energies, in the same gap, has (+1/0) at 7.14 eV; (0/−1) at 8.47 eV.", "At a charge of +1, its nearest Th (at first 2.29 Å away) moves about 0.3 Å outwards, and its 4 nearest F (at first 2.78 Å away) move about 0.2 Å inwards. At a charge of 0, with one unpaired electron and 54% of the atoms' spin on one Th, its nearest Th (at first 2.29 Å away) moves about 0.05 Å outwards, and its 4 nearest F (at first 2.78 Å away) move by under 0.05 Å on average. At a charge of −1, its nearest Th (at first 2.29 Å away) moves about 0.05 Å outwards, and its 4 nearest F (at first 2.78 Å away) move about 0.05 Å outwards.", "Much of the conduction-band bottom lies on Th, whose 5f levels r²SCAN misplaces, so the defect's levels are less sure than usual.", "The study in r²SCAN has these doubts, which the hybrid hasn't tested. A separate search, for the crystal's doping limits, found this defect lower, with a formation energy at the valence-band top of 9.18 eV at a charge of −1, though perhaps on another site. So a stable charge or a level may be missing or wrong here.", "In the study in r²SCAN, the last electron at a charge of −1 is bound hardly more deeply, if at all, than one that traps itself in the perfect crystal, which gains 1.18 eV with its self-interaction avoided. So it may belong or pass to the host, and that charge may not be stable. HSE06 often makes so wide a gap too narrow, by a few tenths of an eV or, in the widest, by over 2 eV, so levels may lie further from one edge or both than is given, and one just inside the true gap may be missed."]}, "run_times": {"this_property": ["Our DFT code, r²SCAN single point (9 atoms, 96 k-points): 7 s on 4 vCPUs (AMD EPYC).", "Our DFT code, HSE06 single point with band energies (9 atoms, 45 k-points, bands at 3 k-points): 20 s on 16 vCPUs (AMD EPYC).", "Our DFT code, r²SCAN single point with band energies (9 atoms, 200 k-points, bands at 4 k-points): 10 s on 4 vCPUs (AMD EPYC).", "Our DFT code, r²SCAN DFPT Γ-point phonons, permittivity and Born charges with their ground state (9 atoms, 96 k-points, further k-points of its own for the field's response): 19 s on 16 vCPUs (AMD EPYC).", "pydefect, finite-size charge corrections, 8 runs: 1 to 3 s each on 4 vCPUs (AMD EPYC), summing to 17 s.", "Its runs, timed or not, include those on the perfect crystal, and the semilocal search for the defect's structures."]}}